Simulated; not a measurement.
{"formula": "Ag2PO3F", "space_group": "C2/c", "property": "point defect", "of": {"defect": "interstitial O"}, "method": {"name": "r²SCAN supercell at one k-point, searched from several starting structures in PBEsol, corrected for its size, and set against HSE06's band edges", "program": "VASP 6.6.1, with our DFT code for the band edges and the permittivity, and pydefect 0.10.1 for the correction"}, "notes": ["Charges from 0 to −2 were calculated, in a supercell of 112 atoms whose images lie 10.8 Å apart. There, at one mean-value k-point, away from Γ, VASP relaxed 13 defect structures with PBEsol, and then, with r²SCAN, the best at each charge that the defect held. A relaxation stops, often at its first step in the second functional, once it is predicted to gain under 4 meV more in the first or 8 meV in the second, and that gain is counted. One that runs out of steps may have up to 50 meV left. The size correction (after Kumagai and Oba) uses a static permittivity of 7.5 to 9.1 by axis.", "Each charge's spin was chosen at a k-point that splits degenerate levels, and in PBEsol unless another came close there, so a higher one may be the true one. Only its likeliest places were calculated, so a lower one may have been missed. Only the nearest neighbours are listed, so longer bonds may be left out.", "The remaining notes are on the crystal's structure and ground state.", "r²SCAN puts Cu's and Ag's filled d levels too high, so such a compound's gap is typically 0.8 to 1.5 eV too narrow, and can close."], "caution": "Some of these results are doubtful; see the notes after them.", "values": {"stable_charges": null, "transition_levels": null, "formation_energy_with_fermi_level_at_valence_band_top_eV": null, "formation_energy_with_fermi_level_in_mid_gap_eV": null}, "structure": {"cell": {"a": 9.35, "b": 5.446, "c": 14.825, "beta": 84.83}, "sites": [["Ag", "4a", 0, 0, 0], ["Ag", "4e", 0, 0.0336, 0.25], ["Ag", "8f", 0.1255, 0.4466, 0.6768], ["P", "8f", 0.1947, 0.4506, 0.883], ["O", "8f", 0.0802, 0.2547, 0.8751], ["O", "8f", 0.1539, 0.1491, 0.1146], ["O", "8f", 0.1839, 0.3364, 0.3176], ["F", "8f", 0.1571, 0.4339, 0.4805]], "relaxed_in": "r²SCAN", "starting_structure": "a measured one from the Crystallography Open Database"}, "ground_state": {"method": "r²SCAN", "program": "our DFT code", "energy_above_hull_meV_per_atom": 4, "magnetic_order": "none"}, "notes_on_the_results": {"notes": ["The band edges are HSE06's, by our DFT code, 2.7 eV apart. Aligned by the mean electrostatic potential, HSE06's valence-band top lies 0.93 eV below r²SCAN's, and its conduction-band bottom 0.41 eV above r²SCAN's, whose gap is 1.33 eV with the supercell's settings. Unless it is said below, a deep level stays put while those edges move, so its depth changes by that edge's shift.", "The defect's levels aren't settled, since at a charge of −2 a run didn't finish or didn't settle, and at a charge of −1 the whole cell rearranged. Started from the same rearrangement, the perfect supercell gains nothing that matters in PBEsol, so the rearrangement is the defect's own, and reaches too far for this cell.", "The study goes on without counting those runs of the defect, so none of the numbers below is settled. That leaves no calculated state at a charge of −1 and −2, though one there may be stable. It may lie far lower, so any formation energy below may be far too high, and any charge beyond those that were calculated is a guess. The states that are counted give no level in the gap.", "At a charge of 0, with two unpaired electrons and 56% of the atoms' spin on one O and one Ag, it has 3 Ag at 2.06 to 2.15 Å, and 4 O atoms have moved 0.8 to 1.0 Å off their sites.", "Formation energy, not settled: 2.86 eV with the Fermi level in mid-gap (2.86 eV at the valence-band top and 2.86 eV at the conduction-band bottom), under the conditions of growth that favour the defect most, with a chemical potential, counted from the element at 0 K, of −1.10 eV for O, in equilibrium with O₂ gas at 1000 K and 1 bar. Under the conditions that favour it least, it costs 0.23 eV more. These energies put the crystal 4 meV per atom above its competing phases of other formulas, which is within the functional's error, so it is taken as level with them, which narrows the chemical potentials' range or fixes them.", "At a charge of 0, −1 and −2 at least one starting structure didn't settle, or rearranged the whole cell, and is left out. No run was made at a positive charge, since the search stops where PBEsol shows no level of the defect's own for more holes, so such a state isn't ruled out.", "These further numbers aren't settled. A state at a charge of −1 isn't counted, since the whole cell rearranged. If it is counted, then by r²SCAN's own states, at 0 and −1, (0/−1) lies 1.32 eV above the valence-band top. The formation energy in mid-gap is then 2.85 eV, under the conditions of growth that favour the defect most."], "on_the_method": {"known_error": "This sort of defect wasn't checked systematically, but donors' levels deeper than 0.1 eV were 0.4 eV from measured ones on average, and anion vacancies' 0.6 eV; formation energies were 0.5 eV off for Schottky and Frenkel pairs, nearly all in halides, and a like calculation of neutral oxygen vacancies was 0.8 eV off."}}, "run_times": {"this_property": ["Our DFT code, r²SCAN single point (28 atoms, 24 k-points): 15 s on 4 vCPUs (AMD EPYC).", "Our DFT code, HSE06 single point with band energies (28 atoms, 42 k-points, bands at 2 k-points): 7.6 min on 16 vCPUs (AMD EPYC).", "Our DFT code, r²SCAN single point with band energies (28 atoms, 54 k-points, bands at 4 k-points): 11 s on 16 vCPUs (AMD EPYC).", "Our DFT code, r²SCAN DFPT Γ-point phonons, permittivity and Born charges with their ground state (28 atoms, 72 k-points, further k-points of its own for the field's response): 6.0 min on 16 vCPUs (AMD EPYC).", "pydefect, finite-size charge corrections, 4 runs: 2 to 3 s each on 4 vCPUs (AMD EPYC), summing to 11 s.", "Its runs, timed or not, include those on the perfect crystal, and any on an element, but not those behind its hull of competing phases."]}}